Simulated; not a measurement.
{"formula": "Y5In2Ge2", "space_group": "Cmce", "property": "optical response and colour of a metal", "method": {"name": "r²SCAN", "program": "dft", "known_error": "In our tests on 21 metals, its reflectance near 633 nm missed the measured one by 4 percentage points in the median, but by 19 to 28 in copper, TiN and AuAl₂, and in an earlier test by 38 in VN."}, "notes": ["The spectrum is that of independent particles, without local fields or spin–orbit coupling. The free electrons' damping isn't calculated, but taken as 0.1 eV. The transitions between bands are smeared by 0.1 eV, and their lifetimes, which would smooth peaks and dips, are left out.", "A reflectance is a flat surface's at normal incidence, and the colour is that of its mirror reflection in daylight. They and ε are means over polarisations. The film is free-standing and has that mean ε, and the sunlight is AM1.5G. The sphere is far smaller than the wavelength, and a value for a range is a mean over photon energy.", "The lowest plasmon is taken as the first energy at which ε₁ rises through zero with an ε₂ under 2, or under 5 if that zero is sharp. The strongest peak of energy loss can lie far higher. Over 8 eV ε₁ often grazes zero, so the plasmon can be many eV wide, and another zero could have counted. Its energy hasn't been tested against measurement."], "structure": {"cell": {"a": 15.631, "b": 7.902, "c": 7.777}, "sites": [["Y", "4a", 0, 0, 0], ["Y", "16g", 0.1259, 0.1718, 0.3332], ["In", "8d", 0.2139, 0, 0], ["Ge", "8f", 0, 0.1374, 0.6404]], "relaxed_in": "r²SCAN", "starting_structure": "a calculated one from the Alexandria database"}, "values": {"unscreened_plasma_energy_of_free_electrons_eV": 2.21, "least_unscreened_plasma_energy_over_polarisations_eV": 1.83, "polarisation_of_plasmon_and_onset": "along b", "lowest_plasmon_eV": 13.53, "interband_onset_eV": null, "reflectance_percent": {"450 nm": 41, "550 nm": 45, "633 nm": 48, "650 nm": 48}, "permittivity_at_633_nm": {"ε1": 0.77, "ε2": 14}, "interband_ε2": {"0.5 eV": 49, "0.75 eV": 39, "1 eV": 29, "1.25 eV": 22, "1.5 eV": 17, "2 eV": 14, "3 eV": 11, "5 eV": 7.7}, "colour_CIELAB": {"L*": 73, "a*": 0, "b*": 4, "C*": 4}, "sunlight_absorbed_by_an_opaque_piece_percent": 48, "daylight_through_a_10_nm_film_percent": 34, "width_of_hyperbolic_range_eV": 0.0, "absorption_of_a_small_sphere_in_water_um2_per_um3": {"400 to 700 nm": 19, "700 to 1350 nm": 6.7}, "mean_interband_ε2_from_800_to_2500_nm": 30}, "ground_state": {"method": "r²SCAN", "program": "dft", "energy_above_hull_meV_per_atom": 78, "magnetic_order": "none"}, "notes_on_the_results": {"notes": ["The free electrons' plasma energy is 2.21 eV (1.8 along a, 2.6 along b and 2.2 along c). The plasmon is given for light polarised along b, where the crystal conducts best. That polarisation's ε₁ first rises through zero at 0.51 eV, but with an ε₂ of 46 that is too damped to count as a plasmon. The lowest zero that is sharp, or has little loss, is the plasmon at 13.53 eV.", "For light polarised along b, the ε₂ of the transitions between bands is already over 1 at 0.3 eV, the lowest energy that is looked at, so no onset is given. A clear window, in which it stays under 1 just above the plasmon, is looked for only where the plasmon lies under 5 eV.", "At 633 nm, by axis, ε is 3.5 + 16i along a, 0.20 + 15i along b and −1.4 + 12i along c. Depending on the polarisation, it reflects 47% along a, 49% along b and 48% along c, a contrast of 2 points.", "The absorption of a small sphere of it in water has no strong, clear peak between 0.5 and 5 eV, but rises to 60 μm² per μm³ by 5 eV. The sphere's plasmon needs ε₁ near −3.5 and a small ε₂.", "From 0.3 eV, the lowest energy that is looked at, to 2.75 eV, ε₁ is negative for one polarisation and positive for another, and that is the widest of several such stretches. But to count as hyperbolic it has to be larger in size than ε₂ in both, and no such range is 0.05 eV wide. Within that stretch it comes nearest at 1.32 eV, where ε is 8.4 + 19i along a, −5.4 + 21i along b and −9.4 + 21i along c."]}, "run_times": {"this_property": ["r²SCAN single point with independent-particle optics (18 atoms, 128 k-points, 64-point k-mesh for the optics, 291 bands, k·p interpolation between the k-points): 92 s on 16 vCPUs (Intel Xeon)."]}}